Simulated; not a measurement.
{"formula": "Ba2AgOsO6", "space_group": "I4/m", "property": "effective masses", "method": {"name": "r²SCAN without spin–orbit coupling or phonons, as the bare bands' conductivity masses, averaged over each edge's carriers at 300 K", "program": "The DFT code and BoltzTraP2 26.3.1"}, "notes": ["A carrier's mass is the harmonic mean over directions.", "The distance to the next band is the least at one k-point, among the states within 0.1 eV of the edge.", "The masses are averaged over magnetic domains.", "Spin–orbit coupling on its heavy atoms can change the masses markedly.", "The moments are held in their order, which a real crystal may have lost at 300 K. Another order, even of nearly the same energy, can halve or double a heavy mass.", "The remaining notes are on the crystal's structure and ground state.", "The magnetic orders were compared without spin–orbit coupling, which is strong on Os, and can change which is lowest.", "r²SCAN can choose the wrong magnetic order, or give one to a crystal that really has none."], "caution": "Some of these results are doubtful; see the notes after them.", "structure": {"cell": {"a": 5.834, "c": 8.732}, "sites": [["Ag", "2a", 0, 0, 0], ["Ba", "4d", 0, 0.5, 0.25], ["Os", "2b", 0, 0, 0.5], ["O", "4e", 0, 0, 0.2805], ["O", "8h", 0.2251, 0.3325, 0]], "relaxed_in": "r²SCAN", "starting_structure": "a calculated one, made by putting other elements into a structure from the Materials Project or the Crystallography Open Database and relaxing it with the learned potential PET-OMat"}, "values": {"electron_mass_mₑ": 3.6, "electron_masses_by_direction_mₑ": {"in the ab plane": 3.8, "along c": 3.4}, "electron_density_of_states_mass_mₑ": 5.0, "effective_density_of_conduction_states_at_300_K_per_cm3": 2.8e+20, "distance_to_the_next_conduction_band_of_its_spin_eV": 0.02, "hole_mass_mₑ": 11, "hole_masses_by_direction_mₑ": {"in the ab plane": 9.7, "along c": 14}, "hole_density_of_states_mass_mₑ": 11, "effective_density_of_valence_states_at_300_K_per_cm3": 9e+20, "distance_to_the_next_valence_band_of_its_spin_eV": 0.38}, "ground_state": {"method": "r²SCAN", "program": "dft", "energy_above_hull_meV_per_atom": 40, "magnetic_order": "antiferromagnetic"}, "notes_on_the_results": {"notes": ["The gap of these bands, 0.15 eV, is well under HSE06's, 1.22, but HSE06 can overstate the gaps of such compounds, so either may be the nearer.", "The real crystal may be a metal, without these band edges.", "The magnetic cell is twice as large as the crystal's primitive cell. That folds the bands, so the next band can be the same one, brought from another wavevector.", "The remaining notes are on the crystal's structure and ground state.", "In its magnetic order, a distortion strains the crystal by up to 1.0% and shifts atoms by up to 0.02 Å, which is averaged out in the structure that is given.", "Without a U, the gap in r²SCAN of a compound with moments on an open d shell can be several times too narrow."], "on_the_method": {"known_error": "We have no test on magnets or on bands as narrow as its electrons' and holes', whose masses depend strongly on the functional, and whose real carriers often hop as small polarons."}}, "run_times": {"this_property": ["r²SCAN single point with band energies, 5 runs (20 atoms, 288 k-points, spin-polarised): from 29 s (bands at 87 k-points) to 97 s (bands at 320 k-points) on 16 vCPUs (Intel Xeon), summing to 5.4 min.", "BoltzTraP2, band interpolation and Boltzmann transport (20 atoms, 14 bands, 392 irreducible k-points): 6 s on 4 vCPUs (Intel Xeon).", "Together these used 87 vCPU-minutes."]}}